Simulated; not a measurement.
{"formula": "Ca2ScSbO6", "space_group": "P2_1/c", "property": "point defect", "of": {"defect": "O vacancy", "site": ["O", "4e", 0.3582, 0.211, 0.0519]}, "method": {"name": "HSE06 supercell at one k-point, with the atoms held where r²SCAN left them after a search in PBEsol, and corrected for its size", "program": "VASP 6.6.1, with our DFT code for the band gap and the permittivities, and pydefect 0.10.1 for the correction", "known_error": "Seven anion vacancies' levels were 0.5 eV from measured ones on average."}, "notes": ["VASP then ran HSE06 on three of the defect's structures and on the perfect cell, with the atoms held. Those are the states that were stable in r²SCAN or might become so, and the hybrid hasn't tested any other charge. The valence-band top is the perfect cell's highest level, moved by r²SCAN's step from its k-point to the true top, and the gap of 5.8 eV is HSE06's by our DFT code. These values leave out spin–orbit coupling, which hardly changes the ground state's gap.", "The remaining notes are on the crystal's structure and ground state.", "The gap in r²SCAN is typically 20 to 30% too narrow, by our tests."], "caution": "Some of these results are doubtful; see the notes after them.", "structure": {"cell": {"a": 5.49, "b": 5.643, "c": 9.582, "beta": 124.96}, "sites": [["Ca", "4e", 0.2624, 0.05, 0.7497], ["Sc", "2a", 0, 0, 0], ["Sb", "2d", 0.5, 0, 0.5], ["O", "4e", 0.1615, 0.0329, 0.2574], ["O", "4e", 0.2583, 0.6974, 0.049], ["O", "4e", 0.3582, 0.211, 0.0519]], "relaxed_in": "r²SCAN", "starting_structure": "a calculated one from the Materials Project"}, "values": {"host_band_gap_eV": 5.78, "stable_charges": [2, 0], "further_charges_may_be_stable": true, "transition_levels": [{"charges": "+2/0", "above_valence_band_eV": 2.91, "below_conduction_band_eV": 2.87}]}, "ground_state": {"method": "r²SCAN", "program": "our DFT code", "energy_above_hull_meV_per_atom": 0, "magnetic_order": "none"}, "notes_on_the_results": {"notes": ["Charges from +2 to 0 were calculated, in a supercell of 80 atoms whose images lie 11.0 Å apart. There, at one mean-value k-point, away from Γ, VASP relaxed eight defect structures with PBEsol, and then, with r²SCAN, the best at each charge that the defect held. A relaxation stops, often at its first step in the second functional, once it is predicted to gain under 4 meV more in the first or 8 meV in the second, and that gain is counted. One that runs out of steps may have up to 50 meV left. The size correction (after Kumagai and Oba) uses a static permittivity of 16 to 21 by axis. Of three sites it is on the one that is lowest at a charge of +2, by 0.01 and 0.07 eV in PBEsol. Its other charges were started only there, and on another site its levels may differ.", "As the Fermi level rises through the gap, the defect's charge goes from +2 to 0. (+2/0) lies 2.91 eV above the valence-band top and 2.87 eV below the conduction-band bottom. It takes more than one electron at once, but there the charge +1 lies 0.02 eV higher, so near that a negative U isn't shown. No negative state was found to be stable in the gap.", "Counting from the valence-band top, the study from r²SCAN's energies, in the same gap, has (+2/+1) at 2.80 eV; (+1/0) at 2.85 eV.", "At a charge of +2, its nearest Sb (at first 1.99 Å away) moves about 0.2 Å outwards, its nearest Sc (at first 2.10 Å away) moves about 0.2 Å outwards, and its nearest Ca (at first 2.36 Å away) moves about 0.2 Å outwards. At a charge of 0, its nearest Sb (at first 1.99 Å away) moves about 0.2 Å inwards, its nearest Sc (at first 2.10 Å away) moves about 0.15 Å outwards, and its nearest Ca (at first 2.36 Å away) moves about 0.1 Å outwards.", "No run was made at a negative charge, since the search stops where PBEsol shows no level of the defect's own for more electrons, so such a state isn't ruled out.", "HSE06 often makes so wide a gap too narrow, by a few tenths of an eV or, in the widest, by over 2 eV, so levels may lie further from one edge or both than is given, and one just inside the true gap may be missed."]}, "run_times": {"this_property": ["Our DFT code, r²SCAN single point (20 atoms, 36 k-points): 13 s on 4 vCPUs (AMD EPYC).", "Our DFT code, HSE06 single point with band energies (20 atoms, 24 k-points, bands at 1 k-point): 56 s on 16 vCPUs (AMD EPYC).", "Our DFT code, r²SCAN single point with band energies (20 atoms, 72 k-points, bands at 4 k-points): 20 s on 4 vCPUs (AMD EPYC).", "Our DFT code, r²SCAN DFPT Γ-point phonons, permittivity and Born charges with their ground state (20 atoms, 36 k-points, further k-points of its own for the field's response): 42 s on 16 vCPUs (AMD EPYC).", "pydefect, finite-size charge corrections, 10 runs: 2 to 3 s each on 4 vCPUs, summing to 23 s.", "Its runs, timed or not, include those on the perfect crystal, and the semilocal search for the defect's structures."]}}